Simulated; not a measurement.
{"material": "AlN with Gd on 8.33% of the cation sites, stress-free", "series": ["AlN with 4 X on cation sites, in a cell of 48 formula units, stress-free: the element X changes", "AlN with n Gd on cation sites, in a cell of 48 formula units, stress-free: the number n changes", "Wurtzites with 4 Gd on cation sites, in a cell of 48 formula units, stress-free: the host changes"], "method": "Plane-wave PAW DFT in our DFT code, with static nuclei, in a neutral periodic cell of 48 formula units, Al44Gd4N48. Structures were searched with the learned potential PET-MAD, which also proposed the steps, and relaxed on r²SCAN+rVV10's forces at the k-point (¼, ¼, ¼). Values in r²SCAN, PBEsol and LDA are each relaxed again in that functional, on its own lattice, and HSE06's are single points on the r²SCAN+rVV10 structures. Energies, gaps and charges are taken on four k-points that include Γ, after a search for lower electronic states, which also tries spin in the main method, and in the others if the gap is narrow. A gap is between the last filled and the first empty level there, a defect's included. The smooth cutoff is centred at 570 eV, or 510 eV in HSE06. The cell's size and c/a are free, and it keeps its hexagonal or cubic shape. The cations are in one fixed quasi-random arrangement. The 4f shell of Gd is held in the core. Coordinations are Hoppe's effective ones, with their weighted bond lengths. The layered structure is the wurtzite's own cell, relaxed with each column's mean buckling held at zero, so it needn't be a minimum. Rock salt and zinc blende have a quasi-random arrangement of their own. Two cells' levels are lined up by the mean electrostatic potential at their N atoms. There is no vibrational, surface or interface energy.", "known_errors": ["The checks against measurements give mean differences, for r²SCAN+rVV10 unless another method is named. Our marks were set beforehand. A value's is in brackets, and changes between compositions or stresses have to be within 50% of their size, with 80% going the right way.", "The lattice constant a, against AlScN and GaScN films: 0.8% off on 13 values (mark 1%); the changes are 31% off; 9 of 9 go the right way. This met our marks.", "The ratio c/a, against AlScN, AlBN, GaScN and ZnMgO films: 0.9% off on 20 values (mark 1.5%); the changes are 33% off; 12 of 12 go the right way. This met our marks.", "The HSE06 gap, against AlScN, AlBN, AlYN and ZnMgO films: 12% off on 13 values (mark 10%); the changes are 39% off; 7 of 8 go the right way. This missed our marks.", "The dopant's share past which rock salt is lower than wurtzite, against where it first appears in films: 33% off on 4 values (mark 25%). This missed our marks. It's 49% against 35 to 40% in AlScN, 37% against 58% in ZnMgO, and 19% against 30% in AlCrN.", "Other dopants weren't checked, nor the effects of vacancies or strain.", "VASP's r²SCAN+rVV10 differs by 1% on 7 energies (of 339 meV per formula unit on average).", "In undoped crystals, on 33 energies (of 350 meV per formula unit on average), the differences from the RPA are 3% for r²SCAN+rVV10, 5% for r²SCAN, 9% for PBEsol, 6% for LDA and 4% for HSE06.", "A doped cell's stress-free phases are searched twice, the second time harder. So a lower form may remain.", "Another quasi-random arrangement of the dopants changed 36 energies between phases by 5% on average, and 27 meV per formula unit at most."], "energy_over_the_wurtzite_phase_meV_per_formula_unit": {"layered hexagonal (held flat)": {"r²SCAN+rVV10": 234.5, "r²SCAN": 243.8, "PBEsol": 192.4, "LDA": 191.5, "HSE06": 230.8, "methods_agree_on_the_sign": "yes"}, "rock salt": {"r²SCAN+rVV10": 379.3, "r²SCAN": 421.0, "PBEsol": 275.5, "LDA": 267.4, "HSE06": 373.6, "methods_agree_on_the_sign": "yes"}, "zinc blende": {"r²SCAN+rVV10": 55.9, "r²SCAN": 56.2, "PBEsol": 52.3, "LDA": 52.8, "HSE06": 60.7, "methods_agree_on_the_sign": "yes"}}, "lowest_of_these": {"r²SCAN+rVV10": "wurtzite", "r²SCAN": "wurtzite", "PBEsol": "wurtzite", "LDA": "wurtzite", "HSE06": "wurtzite"}, "changes": {"from": "AlN, stress-free", "the layered hexagonal (held flat) phase's energy over the wurtzite phase's, in meV per formula unit": {"r²SCAN+rVV10": 17.1, "r²SCAN": 16.4, "PBEsol": 7.7, "LDA": 10.3, "HSE06": 14.9, "methods_agree_on_the_sign": "yes"}, "the rock salt phase's energy over the wurtzite phase's, in meV per formula unit": {"r²SCAN+rVV10": 78.4, "r²SCAN": 78.8, "PBEsol": 66.8, "LDA": 73.4, "HSE06": 83.2, "methods_agree_on_the_sign": "yes"}, "the zinc blende phase's energy over the wurtzite phase's, in meV per formula unit": {"r²SCAN+rVV10": 8.0, "r²SCAN": 7.9, "PBEsol": 7.8, "LDA": 7.7, "HSE06": 8.4, "methods_agree_on_the_sign": "yes"}, "the wurtzite phase's gap, in eV": {"r²SCAN+rVV10": -0.82, "r²SCAN": -0.82, "PBEsol": -0.72, "LDA": -0.81, "HSE06": -0.81, "methods_agree_on_the_sign": "yes"}, "the wurtzite phase's last filled and first empty levels, in eV": {"HSE06": [0.3, -0.5]}}, "phases": {"wurtzite": {"search": "PET-MAD relaxed 51 starts, of which 51 kept this phase, and r²SCAN+rVV10 refined 2.", "r²SCAN+rVV10": {"a_A": 3.169, "c_A": 5.035, "c_over_a": 1.589, "mean_u": 0.3839, "least_and_most_buckling_of_a_column_A": [0.4, 0.65], "volume_per_cation_site_A3": 21.89, "by_element": {"Al": {"coordination": 4.0, "bond_A": 1.9, "bader_charge_e": 2.49}, "Gd": {"coordination": 4.1, "bond_A": 2.219, "bader_charge_e": 1.87}, "N": {"coordination": 3.8, "bond_A": 1.907, "bader_charge_e": -2.44}}}, "r²SCAN": {"a_A": 3.173, "c_A": 5.043}, "PBEsol": {"a_A": 3.176, "c_A": 5.04}, "LDA": {"a_A": 3.151, "c_A": 4.999}, "gap_eV": {"r²SCAN+rVV10": 4.07, "r²SCAN": 4.08, "PBEsol": 3.39, "LDA": 3.61, "HSE06": 4.82}}, "layered hexagonal (held flat)": {"r²SCAN+rVV10": {"a_A": 3.352, "c_A": 4.266, "c_over_a": 1.273, "mean_u": 0.5, "least_and_most_buckling_of_a_column_A": [0.0, 0.0], "volume_per_cation_site_A3": 20.76, "by_element": {"Al": {"coordination": 4.4, "bond_A": 1.952, "bader_charge_e": 2.52}, "Gd": {"coordination": 4.9, "bond_A": 2.233, "bader_charge_e": 1.86}, "N": {"coordination": 4.3, "bond_A": 1.961, "bader_charge_e": -2.46}}}, "r²SCAN": {"a_A": 3.356, "c_A": 4.275}, "PBEsol": {"a_A": 3.364, "c_A": 4.26}, "LDA": {"a_A": 3.338, "c_A": 4.221}, "gap_eV": {"r²SCAN+rVV10": 3.09, "r²SCAN": 3.12, "PBEsol": 2.67, "LDA": 2.65, "HSE06": 3.86}, "last_filled_and_first_empty_levels'_shifts_from_the_wurtzite_phase_eV": {"HSE06": [0.98, 0.01]}}, "rock salt": {"search": "PET-MAD relaxed 51 starts, of which 51 kept this phase, and r²SCAN+rVV10 refined 2.", "r²SCAN+rVV10": {"a_A": 4.148, "volume_per_cation_site_A3": 17.84, "by_element": {"Al": {"coordination": 5.7, "bond_A": 2.04, "bader_charge_e": 2.53}, "Gd": {"coordination": 6.0, "bond_A": 2.267, "bader_charge_e": 1.88}, "N": {"coordination": 5.6, "bond_A": 2.051, "bader_charge_e": -2.48}}}, "r²SCAN": {"a_A": 4.154}, "PBEsol": {"a_A": 4.154}, "LDA": {"a_A": 4.12}, "gap_eV": {"r²SCAN+rVV10": 3.11, "r²SCAN": 3.14, "PBEsol": 2.6, "LDA": 2.56, "HSE06": 3.83}, "last_filled_and_first_empty_levels'_shifts_from_the_wurtzite_phase_eV": {"HSE06": [0.67, -0.32]}}, "zinc blende": {"search": "PET-MAD relaxed 51 starts, of which 51 kept this phase, and r²SCAN+rVV10 refined 2.", "r²SCAN+rVV10": {"a_A": 4.443, "volume_per_cation_site_A3": 21.92, "by_element": {"Al": {"coordination": 4.0, "bond_A": 1.901, "bader_charge_e": 2.49}, "Gd": {"coordination": 4.0, "bond_A": 2.215, "bader_charge_e": 1.84}, "N": {"coordination": 3.8, "bond_A": 1.908, "bader_charge_e": -2.43}}}, "r²SCAN": {"a_A": 4.449}, "PBEsol": {"a_A": 4.451}, "LDA": {"a_A": 4.416}, "gap_eV": {"r²SCAN+rVV10": 3.49, "r²SCAN": 3.53, "PBEsol": 2.88, "LDA": 2.91, "HSE06": 4.17}, "last_filled_and_first_empty_levels'_shifts_from_the_wurtzite_phase_eV": {"HSE06": [-0.15, -0.81]}}}, "r²SCAN+rVV10_structure_of_the_wurtzite_phase": {"cell_A": [[9.506, 0.0, 0.0], [0.0, 10.977, 0.0], [0.0, 0.0, 10.071]], "fractional_positions": {"Al": "0.9984 0.0028 0.0002; 0.1645 0.2507 0.9989; 0.0016 0.1670 0.2504; 0.1560 0.4147 0.2455; 0.9929 0.9991 0.5004; 0.1586 0.2524 0.4993; 0.9995 0.1670 0.7492; 0.1606 0.4185 0.7558; 0.9976 0.5011 0.9999; 0.1636 0.7496 0.0011; 0.0034 0.6679 0.2500; 0.1581 0.9160 0.2442; 0.9920 0.4977 0.5013; 0.1576 0.7549 0.5000; 0.0013 0.6652 0.7500; 0.1611 0.9158 0.7584; 0.3319 0.0004 0.0018; 0.5009 0.2459 0.0079; 0.3290 0.1735 0.2457; 0.5086 0.4065 0.2469; 0.5080 0.2435 0.4926; 0.3303 0.1595 0.7555; 0.3303 0.5025 0.0111; 0.4951 0.7532 0.9935; 0.3276 0.6811 0.2473; 0.5021 0.9210 0.2428; 0.5068 0.7546 0.5088; 0.3258 0.6725 0.7545; 0.5012 0.9171 0.7577; 0.6693 0.0008 0.9990; 0.8341 0.2489 0.9996; 0.6714 0.1627 0.2494; 0.8373 0.4096 0.2512; 0.6761 0.9958 0.4989; 0.8335 0.2480 0.4991; 0.6685 0.1573 0.7475; 0.8398 0.4151 0.7518; 0.6704 0.4955 0.0031; 0.8402 0.7541 0.9956; 0.8402 0.9215 0.2492; 0.6803 0.4979 0.5057; 0.8365 0.7506 0.5081; 0.6728 0.6700 0.7514; 0.8365 0.9174 0.7511", "Gd": "0.3339 0.9996 0.4922; 0.4994 0.4090 0.7502; 0.3298 0.5032 0.4791; 0.6659 0.6708 0.2469", "N": "0.0001 0.0063 0.1877; 0.1632 0.2516 0.1860; 0.9981 0.1629 0.4419; 0.1349 0.4066 0.4297; 0.0003 0.0017 0.6916; 0.1677 0.2508 0.6928; 0.9998 0.1675 0.9384; 0.1654 0.4177 0.9471; 0.9955 0.5026 0.1883; 0.1624 0.7506 0.1879; 0.9976 0.6627 0.4424; 0.1379 0.9096 0.4297; 0.9997 0.4991 0.6918; 0.1620 0.7545 0.6914; 0.0011 0.6653 0.9383; 0.1634 0.9165 0.9480; 0.3294 0.0041 0.1988; 0.5025 0.2416 0.1939; 0.3298 0.1953 0.4302; 0.5306 0.4056 0.4405; 0.3289 0.9936 0.7156; 0.4982 0.2167 0.6781; 0.3329 0.1685 0.9454; 0.4964 0.4156 0.9705; 0.3327 0.5030 0.2087; 0.4764 0.7650 0.1756; 0.3340 0.7023 0.4348; 0.5298 0.9065 0.4285; 0.3103 0.5125 0.7001; 0.4988 0.7508 0.7000; 0.3296 0.6671 0.9436; 0.5017 0.9205 0.9445; 0.6713 0.9994 0.1871; 0.8366 0.2459 0.1902; 0.6729 0.1594 0.4384; 0.8348 0.4126 0.4406; 0.6695 0.9930 0.6905; 0.8315 0.2486 0.6904; 0.6665 0.1674 0.9391; 0.8350 0.4141 0.9403; 0.6731 0.4779 0.1866; 0.8584 0.7641 0.1813; 0.6694 0.6647 0.4688; 0.8354 0.9129 0.4405; 0.6901 0.5087 0.6924; 0.8389 0.7533 0.6971; 0.6680 0.6668 0.9485; 0.8346 0.9197 0.9387"}}, "run_times": ["one phase's search with PET-MAD, and its r²SCAN+rVV10 relaxations in our DFT code, 3 runs (96 atoms): 138 to 176 s each on 4 vCPUs (AMD EPYC).", "one phase's search with PET-MAD, and its r²SCAN+rVV10 relaxations in our DFT code, 3 runs (96 atoms): 114 to 128 s each on 8 vCPUs (AMD EPYC).", "one route's r²SCAN+rVV10 relaxations and elastic bands in our DFT code, with starts and steps from PET-MAD (96 atoms): 660 s on 4 vCPUs (AMD EPYC).", "r²SCAN+rVV10 single points in our DFT code, with a search for lower electronic states and Bader charges (96 atoms): 332 s on 16 vCPUs (AMD EPYC).", "the phases, bands and saddle relaxed again in r²SCAN, in our DFT code, with steps from PET-MAD (96 atoms): 493 s on 8 vCPUs (AMD EPYC).", "r²SCAN single points in our DFT code, with a search for lower electronic states (96 atoms): 295 s on 16 vCPUs (Intel Xeon).", "the phases, bands and saddle relaxed again in PBEsol, in our DFT code, with steps from PET-MAD (96 atoms): 1,107 s on 8 vCPUs (AMD EPYC).", "PBEsol single points in our DFT code, with a search for lower electronic states (96 atoms): 83 s on 16 vCPUs (AMD EPYC).", "the phases, bands and saddle relaxed again in LDA, in our DFT code, with steps from PET-MAD (96 atoms): 396 s on 8 vCPUs (AMD EPYC).", "LDA single points in our DFT code, with a search for lower electronic states (96 atoms): 79 s on 16 vCPUs (AMD EPYC).", "HSE06 single points in our DFT code, with a search for lower electronic states (96 atoms): 34 s on one H200."]}